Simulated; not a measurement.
{"formula": "BaAg2GeSeS3", "space_group": "P1", "property": "band gap", "method": {"name": "HSE06, without phonons or spin–orbit coupling, but for the values that name the coupling", "program": "dft", "known_error": "In our tests on 80 compounds of Cu or Ag, HSE06 missed the measured gap by 0.35 eV on average, and was usually too narrow."}, "notes": ["Coordinates of k are in the reciprocal axes of the conventional cell."], "structure": {"cell": {"a": 6.277, "b": 6.322, "c": 6.339, "alpha": 112.53, "beta": 114.52, "gamma": 100.87}, "sites": [["Ag", "1a", 0, 0, 0], ["Ag", "1a", 0.4023, 0.3737, 0.0019], ["Ba", "1a", 0.2057, 0.6828, 0.5144], ["Ge", "1a", 0.6871, 0.1674, 0.4903], ["Se", "1a", 0.0421, 0.5291, 0.8887], ["S", "1a", 0.3405, 0.1977, 0.4896], ["S", "1a", 0.669, 0.1493, 0.1257], ["S", "1a", 0.7282, 0.8301, 0.5014]], "relaxed_in": "r²SCAN+rVV10", "starting_structure": "a calculated one from the Open Quantum Materials Database"}, "values": {"band_gap_eV": 1.46, "gap_type": "indirect", "valence_top_at": "zone-boundary point k = (0.5, 0.5, −0.5)", "conduction_bottom_at": "Γ", "least_direct_gap_eV": 1.54, "least_direct_gap_at": "zone-boundary point k = (0.5, 0.5, −0.5)", "band_gap_with_spin_orbit_eV": 1.45}, "ground_state": {"method": "r²SCAN+rVV10", "program": "dft", "energy_above_hull_meV_per_atom": 2, "band_gap_eV": 0.87, "magnetic_order": "none"}, "notes_on_the_results": {"notes": ["The gap with spin–orbit coupling is HSE06's, less the 0.01 eV that the coupling takes from the gap in r²SCAN on this structure."]}, "run_times": {"this_property": ["HSE06 single point with band energies (8 atoms, 100 k-points, bands at 2 k-points): 45 s on 16 vCPUs (AMD EPYC).", "r²SCAN single point (8 atoms, 4×4×4 k-mesh): 12 s on 4 vCPUs (AMD EPYC).", "r²SCAN single point (8 atoms, 6×6×6 k-mesh): 13 s on 16 vCPUs (AMD EPYC).", "r²SCAN single point with band energies (8 atoms, 5×5×5 k-mesh, bands at 373 k-points): 24 s on 16 vCPUs (AMD EPYC).", "r²SCAN single point with band energies (8 atoms, 5×5×5 k-mesh, bands at 30 k-points): 25 s on 4 vCPUs (AMD EPYC).", "r²SCAN+SOC single point with band energies (8 atoms, 96 k-points, with a search for the band edges over many further k-points): 47 s on 16 vCPUs (AMD EPYC).", "Together these used 37 vCPU-minutes.", "Of these, the runs added for a study of the band edges with spin–orbit coupling (methods run: r²SCAN, r²SCAN+SOC) used 25 vCPU-minutes.", "A calculation may also rest on runs that weren't added for it."]}}